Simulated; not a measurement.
{"formula": "Pd6PtAu2", "space_group": "C2/m", "property": "plasma frequency and Fermi velocity", "method": {"name": "r²SCAN", "program": "The DFT code and BoltzTraP2 26.3.1", "known_error": "In our tests on 28 metals, its plasma frequencies missed the measured ones by 13% in the median and were mostly too high, most of all in the magnets Fe and FeSn, at 1.7 and 2.6 times the measured."}, "notes": ["The sums over the Fermi surface are at 300 K, without spin–orbit coupling. The plasma frequency is Drude's, unscreened. All electrons are taken to have one mean free path λ, which isn't calculated. Correlations that make electrons heavier are left out.", "These are the figures of the magnetic order that is given, and can change much with that order."], "caution": "Some of these results are doubtful; see the notes after them.", "values": {"plasma_frequency_eV": 4.69, "rms_fermi_velocity_1e5_m_per_s": 3.42, "resistivity_times_mean_free_path_1e-16_ohm_m2": 10.4, "lowest_plasma_frequency_eV": 4.46, "highest_plasma_frequency_eV": 5.1, "resistivity_times_mean_free_path_along_best_axis_1e-16_ohm_m2": 9.39, "resistivity_times_mean_free_path_along_worst_axis_1e-16_ohm_m2": 11.2, "spin_polarisation_of_current_percent": 19}, "structure": {"cell": {"a": 8.869, "b": 3.957, "c": 8.415, "beta": 108.75}, "sites": [["Pd", "4i", 0.0032, 0, 0.6722], ["Pd", "4i", 0.3302, 0, 0.1076], ["Pd", "4i", 0.3391, 0, 0.7843], ["Pt", "2a", 0, 0, 0], ["Au", "4i", 0.3325, 0, 0.4416]], "relaxed_in": "r²SCAN", "starting_structure": "a calculated one from the Alexandria database"}, "ground_state": {"method": "r²SCAN", "program": "dft", "energy_above_hull_meV_per_atom": 16, "magnetic_order": "ferromagnetic", "kind_of_order_is_decided_in_this_method": false}, "notes_on_the_results": {"notes": ["The plasma frequency is 5.10 eV at 3° from the normal to the ab plane, 4.49 along b and 4.46 at 3° from a, with a root mean square of 4.69.", "The resistivity times λ is 9.39 × 10⁻¹⁶ Ω m² at 4° from c, 10.8 along b and 11.2 at 4° from the normal to the bc plane, with a harmonic mean of 10.4.", "The mean plasma frequency is 3.62 eV for the majority spin and 2.98 eV for the minority spin, which add in squares. In these sums the two spins have 0.23 and 0.88 states per eV and atom, with root-mean-square velocities of 5.77 and 2.44 × 10⁵ m/s. With one relaxation time, the current's spin polarisation is 19%, in favour of the majority spin.", "These figures aren't quite converged: between the two densest k-meshes that were used, the lowest, the middle and the highest plasma frequency differ by 0.21, 0.13 and 0.14 eV, and their root mean square by 3%.", "A check of the slopes at some points suggests that the interpolation makes the plasma frequency about 3% too low.", "The remaining notes are on the crystal's structure and ground state.", "The magnetic order is undecided, since the lowest states are too close to rank with confidence. DFT often gives a metal weak moments that the real one lacks, so this one's may not be real.", "The moments vanish in a run with spin–orbit coupling, so the magnetic order that is given may exist only without it."]}, "run_times": {"this_property": ["r²SCAN single point with band energies, 35 runs (9 atoms, 784 k-points, spin-polarised): from 28 s (bands at 414 k-points) to 78 s (bands at 320 k-points) on 16 vCPUs, summing to 24 min.", "BoltzTraP2, band interpolation and Boltzmann transport, 4 runs (9 atoms, 21 bands): from 36 s (164 irreducible k-points) to 89 s (2,896 irreducible k-points) on 4 vCPUs (AMD EPYC), summing to 3.5 min.", "BoltzTraP2, band interpolation and Boltzmann transport (9 atoms, 21 bands, 8,588 irreducible k-points): 3.9 min on 32 vCPUs (AMD EPYC).", "Together these used 8.8 vCPU-hours."]}}